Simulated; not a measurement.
{"material": "amorphous La₀.₆Si₀.₄O₁.₇ on 4H-SiC", "family": "amorphous insulators on GaN and silicon carbide", "design": {"channel": "4H-SiC", "host": "La", "guest": "Si", "share": 0.4, "nitrogen": 0}, "what": "one periodic stack of amorphous La₀.₆Si₀.₄O₁.₇ and 4H-SiC(0001), with two interfaces", "formula": "La20C120H24O68Si133", "method": "Quenched from the melt with the learned potential PET-MAD, and partly relaxed in r²SCAN with the channel's inner planes held. The barriers use this stack's line-up, HSE06 edges for the channel, and dielectric-dependent PBE0 edges for the vibrating glass. The channel is two mirrored halves, whose backs are capped with hydrogen and face each other across a gap.", "check_against_measurements": {"summary": "Barriers for holes were compared with 18 photoemission values from three groups, mostly of simple oxides on GaN. A change of insulator within one group's values was 0.63 eV off, against 1.03 eV for predicting no change, but among the metal oxides alone it was hardly better than predicting no change. Barriers for electrons failed the same check (1.6 eV off, no better than no change), and oxynitrides, the interface's own dipole and the other properties are unchecked.", "properties": {"barrier for holes": {"bar": "missed, with an error in a change of 0.63 eV, where 0.5 was allowed and predicting no change gives 1.03", "least_change_taken_as_resolved": "0.65 eV"}}, "failed": {"barrier for electrons": "an error in a change of 1.63 eV, against a bar of 0.50 and 1.60 for predicting no change"}}, "known_limit": "Against 12 measured cases on GaN and SiC, ten of this method's conduction edges were within about 0.8 eV, as often high as low. MgO's was about 3 eV too low, and that of an oxide of Al and Ti 1.5 eV too high. So a change in the barrier for electrons between insulators was no better than predicting none.", "caveats": ["By our own rule, a cell is partly crystallised if its cations' strongest Bragg peak is over half a perfect crystal's. Glassy ones have 0.15 to 0.4 of it, and some lie between.", "The hybrid's gaps of these glasses can miss those of real films by about 2 eV either way. Silica's is 9.9 eV against a measured 8.9 (Afanas'ev and Stesmans, 2000), and MgO's barriers on GaN are 2.3 eV for holes and 0.1 for electrons, against a measured 1.2 and 2.8 (Supardan and colleagues, 2019)."], "quench_ps": 13.8, "partly_crystallised": false, "strongest_bragg_peak_of_the_cations": 0.214, "barriers_ev": {"electrons": 1.771, "holes": 1.606}, "r2scan_gap_at_one_k_point_ev": 2.894, "largest_force_left_ev_angstrom": 0.209, "structure_from_learned_potential": {"lattice_angstrom": [[9.228, 5.328, 0.0], [-9.228, 5.328, 0.0], [0.0, 0.0, 45.15]], "sites_fractional": [["Si", 0.9949, 0.4968, 0.6082], ["Si", 0.1721, 0.8319, 0.6071], ["Si", 0.01, 0.0071, 0.6092], ["Si", 0.1701, 0.3378, 0.6064], ["Si", 0.3353, 0.666, 0.6058], ["Si", 0.333, 0.1668, 0.6077], ["Si", 0.5033, 0.5045, 0.607], ["Si", 0.6695, 0.8348, 0.6048], ["Si", 0.5011, 0.0005, 0.6051], ["Si", 0.6685, 0.337, 0.6072], ["Si", 0.8329, 0.671, 0.6067], ["Si", 0.8381, 0.1664, 0.607], ["C", 0.1649, 0.6626, 0.5936], ["C", 0.3344, 0.001, 0.5928], ["C", 0.1698, 0.1696, 0.593], ["C", 0.3378, 0.5028, 0.5927], ["C", 0.5018, 0.8344, 0.592], ["C", 0.5001, 0.3343, 0.5944], ["C", 0.6681, 0.668, 0.5915], ["C", 0.8395, 0.0004, 0.5935], ["C", 0.6691, 0.1685, 0.5939], ["C", 0.8339, 0.5036, 0.5934], ["C", 0.005, 0.8363, 0.5952], ["C", 0.0005, 0.3354, 0.593], ["Si", 0.1656, 0.6653, 0.5513], ["Si", 0.3331, 0.0002, 0.551], ["Si", 0.1668, 0.1667, 0.5513], ["Si", 0.3343, 0.5006, 0.551], ["Si", 0.5002, 0.8333, 0.5505], ["Si", 0.4997, 0.3334, 0.5516], ["Si", 0.6667, 0.6666, 0.5505], ["Si", 0.8353, 0.0003, 0.5513], ["Si", 0.6672, 0.1672, 0.5513], ["Si", 0.8336, 0.5007, 0.5513], ["Si", 0.001, 0.8342, 0.5518], ["Si", 0.9999, 0.3339, 0.5513], ["C", 0.1667, 0.5, 0.5374], ["C", 0.3333, 0.8333, 0.5374], ["C", 0.1667, 1.0, 0.5374], ["C", 0.3333, 0.3333, 0.5374], ["C", 0.5, 0.6667, 0.5374], ["C", 0.5, 0.1667, 0.5374], ["C", 0.6667, 0.5, 0.5374], ["C", 0.8333, 0.8333, 0.5374], ["C", 0.6667, 1.0, 0.5374], ["C", 0.8333, 0.3333, 0.5374], ["C", 0.0, 0.6667, 0.5374], ["C", 0.0, 0.1667, 0.5374], ["Si", 0.1667, 0.5, 0.4954], ["Si", 0.3333, 0.8333, 0.4954], ["Si", 0.1667, 1.0, 0.4954], ["Si", 0.3333, 0.3333, 0.4954], ["Si", 0.5, 0.6667, 0.4954], ["Si", 0.5, 0.1667, 0.4954], ["Si", 0.6667, 0.5, 0.4954], ["Si", 0.8333, 0.8333, 0.4954], ["Si", 0.6667, 1.0, 0.4954], ["Si", 0.8333, 0.3333, 0.4954], ["Si", 0.0, 0.6667, 0.4954], ["Si", 0.0, 0.1667, 0.4954], ["C", 0.1667, 0.6667, 0.4815], ["C", 0.3333, 0.0, 0.4815], ["C", 0.1667, 0.1667, 0.4815], ["C", 0.3333, 0.5, 0.4815], ["C", 0.5, 0.8333, 0.4815], ["C", 0.5, 0.3333, 0.4815], ["C", 0.6667, 0.6667, 0.4815], ["C", 0.8333, 0.0, 0.4815], ["C", 0.6667, 0.1667, 0.4815], ["C", 0.8333, 0.5, 0.4815], ["C", 0.0, 0.8333, 0.4815], ["C", 0.0, 0.3333, 0.4815], ["Si", 0.1667, 0.6667, 0.4396], ["Si", 0.3333, 0.0, 0.4396], ["Si", 0.1667, 0.1667, 0.4396], ["Si", 0.3333, 0.5, 0.4396], ["Si", 0.5, 0.8333, 0.4396], ["Si", 0.5, 0.3333, 0.4396], ["Si", 0.6667, 0.6667, 0.4396], ["Si", 0.8333, 0.0, 0.4396], ["Si", 0.6667, 0.1667, 0.4396], ["Si", 0.8333, 0.5, 0.4396], ["Si", 0.0, 0.8333, 0.4396], ["Si", 0.0, 0.3333, 0.4396], ["C", 1.0, 0.5, 0.4258], ["C", 0.1667, 0.8333, 0.4258], ["C", 0.0, 0.0, 0.4258], ["C", 0.1667, 0.3333, 0.4258], ["C", 0.3333, 0.6667, 0.4258], ["C", 0.3333, 0.1667, 0.4258], ["C", 0.5, 0.5, 0.4258], ["C", 0.6667, 0.8333, 0.4258], ["C", 0.5, 1.0, 0.4258], ["C", 0.6667, 0.3333, 0.4258], ["C", 0.8333, 0.6667, 0.4258], ["C", 0.8333, 0.1667, 0.4258], ["Si", 1.0, 0.5, 0.3839], ["Si", 0.1667, 0.8333, 0.3839], ["Si", 0.0, 0.0, 0.3839], ["Si", 0.1667, 0.3333, 0.3839], ["Si", 0.3333, 0.6667, 0.3839], ["Si", 0.3333, 0.1667, 0.3839], ["Si", 0.5, 0.5, 0.3839], ["Si", 0.6667, 0.8333, 0.3839], ["Si", 0.5, 1.0, 0.3839], ["Si", 0.6667, 0.3333, 0.3839], ["Si", 0.8333, 0.6667, 0.3839], ["Si", 0.8333, 0.1667, 0.3839], ["C", 0.1667, 0.6667, 0.3699], ["C", 0.3333, 0.0, 0.3699], ["C", 0.1667, 0.1667, 0.3699], ["C", 0.3333, 0.5, 0.3699], ["C", 0.5, 0.8333, 0.3699], ["C", 0.5, 0.3333, 0.3699], ["C", 0.6667, 0.6667, 0.3699], ["C", 0.8333, 0.0, 0.3699], ["C", 0.6667, 0.1667, 0.3699], ["C", 0.8333, 0.5, 0.3699], ["C", 0.0, 0.8333, 0.3699], ["C", 0.0, 0.3333, 0.3699], ["H", 0.1667, 0.6667, 0.3462], ["H", 0.3333, 0.0, 0.3462], ["H", 0.1667, 0.1667, 0.3462], ["H", 0.3333, 0.5, 0.3462], ["H", 0.5, 0.8333, 0.3462], ["H", 0.5, 0.3333, 0.3462], ["H", 0.6667, 0.6667, 0.3462], ["H", 0.8333, 0.0, 0.3462], ["H", 0.6667, 0.1667, 0.3462], ["H", 0.8333, 0.5, 0.3462], ["H", 0.0, 0.8333, 0.3462], ["H", 0.0, 0.3333, 0.3462], ["Si", 0.9998, 0.5, 0.0004], ["Si", 0.1632, 0.8331, 0.9999], ["Si", 0.9995, 0.0016, 0.0021], ["Si", 0.1682, 0.3336, 0.0009], ["Si", 0.3333, 0.6623, 0.0029], ["Si", 0.3289, 0.1608, 0.9982], ["Si", 0.4987, 0.4985, 0.0006], ["Si", 0.6645, 0.8344, 0.0015], ["Si", 0.4932, 0.996, 0.9985], ["Si", 0.6676, 0.331, 0.9993], ["Si", 0.8331, 0.6729, 0.9997], ["Si", 0.8326, 0.1672, 0.0011], ["C", 0.1658, 0.6653, 0.0137], ["C", 0.3305, 0.998, 0.014], ["C", 0.1662, 0.1672, 0.0138], ["C", 0.3334, 0.4966, 0.0157], ["C", 0.4981, 0.8326, 0.0139], ["C", 0.5001, 0.331, 0.0121], ["C", 0.6646, 0.6662, 0.0139], ["C", 0.8317, 0.0011, 0.0147], ["C", 0.6638, 0.1641, 0.0135], ["C", 0.8327, 0.5026, 0.0125], ["C", 0.9981, 0.8341, 0.0147], ["C", 0.0008, 0.3339, 0.0141], ["Si", 0.1663, 0.6665, 0.056], ["Si", 0.333, 0.9999, 0.0555], ["Si", 0.1669, 0.1667, 0.0559], ["Si", 0.3333, 0.4991, 0.0568], ["Si", 0.4998, 0.8338, 0.056], ["Si", 0.5001, 0.3325, 0.0552], ["Si", 0.6663, 0.6664, 0.056], ["Si", 0.833, 0.0004, 0.0564], ["Si", 0.6655, 0.166, 0.0556], ["Si", 0.8331, 0.5007, 0.0555], ["Si", 0.9998, 0.8335, 0.0562], ["Si", 0.0004, 0.3336, 0.0561], ["C", 0.1667, 0.5, 0.0696], ["C", 0.3333, 0.8333, 0.0696], ["C", 0.1667, 1.0, 0.0696], ["C", 0.3333, 0.3333, 0.0696], ["C", 0.5, 0.6667, 0.0696], ["C", 0.5, 0.1667, 0.0696], ["C", 0.6667, 0.5, 0.0696], ["C", 0.8333, 0.8333, 0.0696], ["C", 0.6667, 1.0, 0.0696], ["C", 0.8333, 0.3333, 0.0696], ["C", 0.0, 0.6667, 0.0696], ["C", 0.0, 0.1667, 0.0696], ["Si", 0.1667, 0.5, 0.1115], ["Si", 0.3333, 0.8333, 0.1115], ["Si", 0.1667, 1.0, 0.1115], ["Si", 0.3333, 0.3333, 0.1115], ["Si", 0.5, 0.6667, 0.1115], ["Si", 0.5, 0.1667, 0.1115], ["Si", 0.6667, 0.5, 0.1115], ["Si", 0.8333, 0.8333, 0.1115], ["Si", 0.6667, 1.0, 0.1115], ["Si", 0.8333, 0.3333, 0.1115], ["Si", 0.0, 0.6667, 0.1115], ["Si", 0.0, 0.1667, 0.1115], ["C", 0.1667, 0.6667, 0.1255], ["C", 0.3333, 0.0, 0.1255], ["C", 0.1667, 0.1667, 0.1255], ["C", 0.3333, 0.5, 0.1255], ["C", 0.5, 0.8333, 0.1255], ["C", 0.5, 0.3333, 0.1255], ["C", 0.6667, 0.6667, 0.1255], ["C", 0.8333, 0.0, 0.1255], ["C", 0.6667, 0.1667, 0.1255], ["C", 0.8333, 0.5, 0.1255], ["C", 0.0, 0.8333, 0.1255], ["C", 0.0, 0.3333, 0.1255], ["Si", 0.1667, 0.6667, 0.1673], ["Si", 0.3333, 0.0, 0.1673], ["Si", 0.1667, 0.1667, 0.1673], ["Si", 0.3333, 0.5, 0.1673], ["Si", 0.5, 0.8333, 0.1673], ["Si", 0.5, 0.3333, 0.1673], ["Si", 0.6667, 0.6667, 0.1673], ["Si", 0.8333, 0.0, 0.1673], ["Si", 0.6667, 0.1667, 0.1673], ["Si", 0.8333, 0.5, 0.1673], ["Si", 0.0, 0.8333, 0.1673], ["Si", 0.0, 0.3333, 0.1673], ["C", 1.0, 0.5, 0.1811], ["C", 0.1667, 0.8333, 0.1811], ["C", 0.0, 0.0, 0.1811], ["C", 0.1667, 0.3333, 0.1811], ["C", 0.3333, 0.6667, 0.1811], ["C", 0.3333, 0.1667, 0.1811], ["C", 0.5, 0.5, 0.1811], ["C", 0.6667, 0.8333, 0.1811], ["C", 0.5, 1.0, 0.1811], ["C", 0.6667, 0.3333, 0.1811], ["C", 0.8333, 0.6667, 0.1811], ["C", 0.8333, 0.1667, 0.1811], ["Si", 1.0, 0.5, 0.2231], ["Si", 0.1667, 0.8333, 0.2231], ["Si", 0.0, 0.0, 0.2231], ["Si", 0.1667, 0.3333, 0.2231], ["Si", 0.3333, 0.6667, 0.2231], ["Si", 0.3333, 0.1667, 0.2231], ["Si", 0.5, 0.5, 0.2231], ["Si", 0.6667, 0.8333, 0.2231], ["Si", 0.5, 1.0, 0.2231], ["Si", 0.6667, 0.3333, 0.2231], ["Si", 0.8333, 0.6667, 0.2231], ["Si", 0.8333, 0.1667, 0.2231], ["C", 0.1667, 0.6667, 0.237], ["C", 0.3333, 0.0, 0.237], ["C", 0.1667, 0.1667, 0.237], ["C", 0.3333, 0.5, 0.237], ["C", 0.5, 0.8333, 0.237], ["C", 0.5, 0.3333, 0.237], ["C", 0.6667, 0.6667, 0.237], ["C", 0.8333, 0.0, 0.237], ["C", 0.6667, 0.1667, 0.237], ["C", 0.8333, 0.5, 0.237], ["C", 0.0, 0.8333, 0.237], ["C", 0.0, 0.3333, 0.237], ["H", 0.1667, 0.6667, 0.2607], ["H", 0.3333, 0.0, 0.2607], ["H", 0.1667, 0.1667, 0.2607], ["H", 0.3333, 0.5, 0.2607], ["H", 0.5, 0.8333, 0.2607], ["H", 0.5, 0.3333, 0.2607], ["H", 0.6667, 0.6667, 0.2607], ["H", 0.8333, 0.0, 0.2607], ["H", 0.6667, 0.1667, 0.2607], ["H", 0.8333, 0.5, 0.2607], ["H", 0.0, 0.8333, 0.2607], ["H", 0.0, 0.3333, 0.2607], ["O", 0.4482, 0.5472, 0.7646], ["O", 0.8317, 0.7056, 0.9632], ["O", 0.3406, 0.684, 0.6423], ["La", 0.4464, 0.1177, 0.9233], ["Si", 0.8429, 0.331, 0.9501], ["O", 0.5285, 0.3529, 0.835], ["O", 0.3355, 0.0847, 0.8367], ["O", 0.3288, 0.5275, 0.9161], ["O", 0.8624, 0.3845, 0.8572], ["O", 0.1503, 0.4501, 0.7795], ["O", 0.6079, 0.214, 0.8818], ["O", 0.6931, 0.3265, 0.9623], ["O", 0.1633, 0.5651, 0.8371], ["La", 0.2282, 0.8375, 0.8511], ["O", 0.8115, 0.5207, 0.6927], ["O", 0.9798, 0.994, 0.9655], ["O", 0.0346, 0.0676, 0.7523], ["O", 0.2005, 0.828, 0.6433], ["Si", 0.8858, 0.0996, 0.8428], ["La", 0.9308, 0.8706, 0.7176], ["O", 0.2052, 0.2173, 0.6916], ["Si", 0.6668, 0.6774, 0.6567], ["Si", 0.8163, 0.4227, 0.6664], ["O", 0.8445, 0.1574, 0.6424], ["O", 0.1743, 0.9694, 0.6904], ["La", 0.1263, 0.1204, 0.9137], ["O", 0.7379, 0.4807, 0.898], ["O", 0.7993, 0.2833, 0.6856], ["La", 0.254, 0.7518, 0.9303], ["O", 0.8517, 0.3243, 0.9148], ["O", 0.1339, 0.8604, 0.7475], ["La", 0.9555, 0.4608, 0.8082], ["La", 0.5731, 0.8356, 0.8746], ["La", 0.3603, 0.6503, 0.8058], ["O", 0.9385, 0.3086, 0.7415], ["O", 0.1742, 0.9457, 0.9047], ["O", 0.9977, 0.1665, 0.8704], ["O", 0.4665, 0.2538, 0.7395], ["O", 0.0398, 0.0251, 0.6458], ["O", 0.6201, 0.0771, 0.7293], ["O", 0.329, 0.2712, 0.7963], ["Si", 0.0914, 0.4559, 0.7469], ["O", 0.6837, 0.8432, 0.965], ["O", 0.4855, 0.9767, 0.6417], ["La", 0.4856, 0.6972, 0.7267], ["O", 0.9043, 0.2013, 0.8142], ["O", 0.6789, 0.3515, 0.6433], ["O", 0.9668, 0.4836, 0.6453], ["La", 0.6846, 0.0193, 0.6806], ["O", 0.3283, 0.7775, 0.7555], ["La", 0.1429, 0.4346, 0.8744], ["Si", 0.3467, 0.2406, 0.8305], ["O", 0.5251, 0.5333, 0.6433], ["O", 0.4104, 0.8942, 0.8946], ["O", 0.8425, 0.19, 0.9645], ["Si", 0.7665, 0.3532, 0.8867], ["O", 0.101, 0.6376, 0.8927], ["O", 0.85, 0.8796, 0.9172], ["O", 0.6666, 0.7082, 0.6912], ["O", 0.9829, 0.4795, 0.9634], ["Si", 0.8364, 0.7806, 0.8365], ["O", 0.4808, 0.5013, 0.9638], ["O", 0.4561, 0.8818, 0.8303], ["O", 0.9853, 0.7898, 0.8486], ["O", 0.7113, 0.8335, 0.7467], ["O", 0.1458, 0.8187, 0.9648], ["O", 0.4265, 0.6107, 0.8546], ["La", 0.72, 0.33, 0.7315], ["O", 0.3897, 0.8413, 0.6902], ["O", 0.3162, 0.1509, 0.9631], ["O", 0.2767, 0.3014, 0.8539], ["La", 0.0417, 0.298, 0.681], ["O", 0.0427, 0.581, 0.7494], ["Si", 0.1881, 0.0945, 0.668], ["La", 0.3629, 0.0032, 0.7247], ["O", 0.3663, 0.2721, 0.9097], ["O", 0.3345, 0.6373, 0.9666], ["La", 0.5884, 0.4648, 0.7878], ["La", 0.2549, 0.2739, 0.747], ["Si", 0.3438, 0.8275, 0.656], ["O", 0.1792, 0.3504, 0.6414], ["O", 0.1901, 0.3522, 0.9637], ["La", 0.8305, 0.0654, 0.7627], ["O", 0.7169, 0.334, 0.7879], ["O", 0.8672, 0.9458, 0.829], ["O", 0.2052, 0.4712, 0.7216], ["O", 0.7301, 0.7191, 0.8658], ["La", 0.5953, 0.1484, 0.8304], ["Si", 0.163, 0.7434, 0.7634], ["La", 0.5074, 0.4656, 0.8795], ["O", 0.8119, 0.6791, 0.6431], ["La", 0.9277, 0.7177, 0.8986], ["O", 0.6678, 0.8219, 0.6415], ["Si", 0.336, 0.4965, 0.9504], ["Si", 0.831, 0.8545, 0.9517], ["O", 0.3234, 0.1544, 0.6442], ["O", 0.8839, 0.0508, 0.7017], ["O", 0.1434, 0.7265, 0.7987], ["O", 0.4802, 0.9834, 0.963], ["O", 0.7666, 0.6721, 0.8089], ["O", 0.7265, 0.0563, 0.8559]]}, "structure_after_r2scan": {"lattice_angstrom": [[9.228, 5.328, 0.0], [-9.228, 5.328, 0.0], [0.0, 0.0, 45.15]], "sites_fractional": [["Si", 0.993, 0.4971, 0.6077], ["Si", 0.1693, 0.8319, 0.607], ["Si", 0.0078, 0.0072, 0.6089], ["Si", 0.1678, 0.3381, 0.6064], ["Si", 0.3331, 0.6663, 0.6058], ["Si", 0.3309, 0.1672, 0.6076], ["Si", 0.501, 0.504, 0.6067], ["Si", 0.6673, 0.8346, 0.6046], ["Si", 0.4988, 0.0004, 0.605], ["Si", 0.6663, 0.3377, 0.6065], ["Si", 0.8306, 0.6712, 0.6066], ["Si", 0.8359, 0.1661, 0.6069], ["C", 0.1631, 0.6629, 0.5933], ["C", 0.3324, 0.0014, 0.5927], ["C", 0.1681, 0.1701, 0.5928], ["C", 0.3357, 0.5029, 0.5926], ["C", 0.5002, 0.8346, 0.5919], ["C", 0.4979, 0.334, 0.594], ["C", 0.6661, 0.6681, 0.5913], ["C", 0.8373, 0.0001, 0.5933], ["C", 0.667, 0.1686, 0.5938], ["C", 0.8324, 0.5043, 0.5929], ["C", 0.0029, 0.8362, 0.595], ["C", 0.9985, 0.3351, 0.5928], ["Si", 0.1653, 0.6651, 0.5514], ["Si", 0.3328, 0.0004, 0.5511], ["Si", 0.1666, 0.1669, 0.5514], ["Si", 0.334, 0.5007, 0.5511], ["Si", 0.5, 0.8332, 0.5506], ["Si", 0.4991, 0.3333, 0.5516], ["Si", 0.6664, 0.6665, 0.5505], ["Si", 0.835, 0.0002, 0.5514], ["Si", 0.6668, 0.1671, 0.5515], ["Si", 0.8335, 0.501, 0.5513], ["Si", 0.0007, 0.8341, 0.5519], ["Si", 0.9996, 0.3338, 0.5514], ["C", 0.1667, 0.5, 0.5374], ["C", 0.3333, 0.8333, 0.5374], ["C", 0.1667, 1.0, 0.5374], ["C", 0.3333, 0.3333, 0.5374], ["C", 0.5, 0.6667, 0.5374], ["C", 0.5, 0.1667, 0.5374], ["C", 0.6667, 0.5, 0.5374], ["C", 0.8333, 0.8333, 0.5374], ["C", 0.6667, 1.0, 0.5374], ["C", 0.8333, 0.3333, 0.5374], ["C", 0.0, 0.6667, 0.5374], ["C", 0.0, 0.1667, 0.5374], ["Si", 0.1667, 0.5, 0.4954], ["Si", 0.3333, 0.8333, 0.4954], ["Si", 0.1667, 1.0, 0.4954], ["Si", 0.3333, 0.3333, 0.4954], ["Si", 0.5, 0.6667, 0.4954], ["Si", 0.5, 0.1667, 0.4954], ["Si", 0.6667, 0.5, 0.4954], ["Si", 0.8333, 0.8333, 0.4954], ["Si", 0.6667, 1.0, 0.4954], ["Si", 0.8333, 0.3333, 0.4954], ["Si", 0.0, 0.6667, 0.4954], ["Si", 0.0, 0.1667, 0.4954], ["C", 0.1667, 0.6667, 0.4815], ["C", 0.3333, 0.0, 0.4815], ["C", 0.1667, 0.1667, 0.4815], ["C", 0.3333, 0.5, 0.4815], ["C", 0.5, 0.8333, 0.4815], ["C", 0.5, 0.3333, 0.4815], ["C", 0.6667, 0.6667, 0.4815], ["C", 0.8333, 0.0, 0.4815], ["C", 0.6667, 0.1667, 0.4815], ["C", 0.8333, 0.5, 0.4815], ["C", 0.0, 0.8333, 0.4815], ["C", 0.0, 0.3333, 0.4815], ["Si", 0.1667, 0.6667, 0.4396], ["Si", 0.3333, 0.0, 0.4396], ["Si", 0.1667, 0.1667, 0.4396], ["Si", 0.3333, 0.5, 0.4396], ["Si", 0.5, 0.8333, 0.4396], ["Si", 0.5, 0.3333, 0.4396], ["Si", 0.6667, 0.6667, 0.4396], ["Si", 0.8333, 0.0, 0.4396], ["Si", 0.6667, 0.1667, 0.4396], ["Si", 0.8333, 0.5, 0.4396], ["Si", 0.0, 0.8333, 0.4396], ["Si", 0.0, 0.3333, 0.4396], ["C", 1.0, 0.5, 0.4258], ["C", 0.1667, 0.8333, 0.4258], ["C", 0.0, 0.0, 0.4258], ["C", 0.1667, 0.3333, 0.4258], ["C", 0.3333, 0.6667, 0.4258], ["C", 0.3333, 0.1667, 0.4258], ["C", 0.5, 0.5, 0.4258], ["C", 0.6667, 0.8333, 0.4258], ["C", 0.5, 1.0, 0.4258], ["C", 0.6667, 0.3333, 0.4258], ["C", 0.8333, 0.6667, 0.4258], ["C", 0.8333, 0.1667, 0.4258], ["Si", 1.0, 0.5, 0.3839], ["Si", 0.1667, 0.8333, 0.3839], ["Si", 0.0, 0.0, 0.3839], ["Si", 0.1667, 0.3333, 0.3839], ["Si", 0.3333, 0.6667, 0.3839], ["Si", 0.3333, 0.1667, 0.3839], ["Si", 0.5, 0.5, 0.3839], ["Si", 0.6667, 0.8333, 0.3839], ["Si", 0.5, 1.0, 0.3839], ["Si", 0.6667, 0.3333, 0.3839], ["Si", 0.8333, 0.6667, 0.3839], ["Si", 0.8333, 0.1667, 0.3839], ["C", 0.1667, 0.6667, 0.3699], ["C", 0.3333, 0.0, 0.3699], ["C", 0.1667, 0.1667, 0.3699], ["C", 0.3333, 0.5, 0.3699], ["C", 0.5, 0.8333, 0.3699], ["C", 0.5, 0.3333, 0.3699], ["C", 0.6667, 0.6667, 0.3699], ["C", 0.8333, 0.0, 0.3699], ["C", 0.6667, 0.1667, 0.3699], ["C", 0.8333, 0.5, 0.3699], ["C", 0.0, 0.8333, 0.3699], ["C", 0.0, 0.3333, 0.3699], ["H", 0.1667, 0.6667, 0.3462], ["H", 0.3333, 0.0, 0.3462], ["H", 0.1667, 0.1667, 0.3462], ["H", 0.3333, 0.5, 0.3462], ["H", 0.5, 0.8333, 0.3462], ["H", 0.5, 0.3333, 0.3462], ["H", 0.6667, 0.6667, 0.3462], ["H", 0.8333, 0.0, 0.3462], ["H", 0.6667, 0.1667, 0.3462], ["H", 0.8333, 0.5, 0.3462], ["H", 0.0, 0.8333, 0.3462], ["H", 0.0, 0.3333, 0.3462], ["Si", 0.9986, 0.4971, 0.0001], ["Si", 0.1667, 0.8371, 0.9996], ["Si", 0.0003, 0.0009, 0.0011], ["Si", 0.1685, 0.3329, 0.0008], ["Si", 0.3358, 0.6618, 0.0023], ["Si", 0.3335, 0.1628, 0.9997], ["Si", 0.4993, 0.4976, 0.0005], ["Si", 0.6657, 0.8334, 0.0011], ["Si", 0.4954, 0.9958, 0.9988], ["Si", 0.6671, 0.3298, 0.9997], ["Si", 0.8339, 0.6713, 0.9996], ["Si", 0.8326, 0.1654, 0.0013], ["C", 0.1666, 0.6651, 0.0125], ["C", 0.3328, 0.9981, 0.0147], ["C", 0.1666, 0.1662, 0.0136], ["C", 0.334, 0.4964, 0.0157], ["C", 0.4996, 0.8317, 0.0139], ["C", 0.5024, 0.3328, 0.0131], ["C", 0.6655, 0.6653, 0.0138], ["C", 0.8328, 0.0002, 0.0146], ["C", 0.6647, 0.1636, 0.0139], ["C", 0.8333, 0.5018, 0.0126], ["C", 0.9995, 0.8337, 0.0144], ["C", 0.0011, 0.3329, 0.0142], ["Si", 0.1664, 0.6663, 0.0554], ["Si", 0.3332, 0.9996, 0.0557], ["Si", 0.1665, 0.1663, 0.0556], ["Si", 0.3335, 0.499, 0.0566], ["Si", 0.5001, 0.8334, 0.0558], ["Si", 0.5008, 0.3331, 0.0554], ["Si", 0.6663, 0.6661, 0.0558], ["Si", 0.8331, 0.0003, 0.0561], ["Si", 0.6654, 0.1656, 0.0556], ["Si", 0.8331, 0.5007, 0.0554], ["Si", 0.0, 0.8336, 0.0558], ["Si", 0.0005, 0.3334, 0.0559], ["C", 0.1667, 0.5, 0.0696], ["C", 0.3333, 0.8333, 0.0696], ["C", 0.1667, 1.0, 0.0696], ["C", 0.3333, 0.3333, 0.0696], ["C", 0.5, 0.6667, 0.0696], ["C", 0.5, 0.1667, 0.0696], ["C", 0.6667, 0.5, 0.0696], ["C", 0.8333, 0.8333, 0.0696], ["C", 0.6667, 1.0, 0.0696], ["C", 0.8333, 0.3333, 0.0696], ["C", 0.0, 0.6667, 0.0696], ["C", 0.0, 0.1667, 0.0696], ["Si", 0.1667, 0.5, 0.1115], ["Si", 0.3333, 0.8333, 0.1115], ["Si", 0.1667, 1.0, 0.1115], ["Si", 0.3333, 0.3333, 0.1115], ["Si", 0.5, 0.6667, 0.1115], ["Si", 0.5, 0.1667, 0.1115], ["Si", 0.6667, 0.5, 0.1115], ["Si", 0.8333, 0.8333, 0.1115], ["Si", 0.6667, 1.0, 0.1115], ["Si", 0.8333, 0.3333, 0.1115], ["Si", 0.0, 0.6667, 0.1115], ["Si", 0.0, 0.1667, 0.1115], ["C", 0.1667, 0.6667, 0.1255], ["C", 0.3333, 0.0, 0.1255], ["C", 0.1667, 0.1667, 0.1255], ["C", 0.3333, 0.5, 0.1255], ["C", 0.5, 0.8333, 0.1255], ["C", 0.5, 0.3333, 0.1255], ["C", 0.6667, 0.6667, 0.1255], ["C", 0.8333, 0.0, 0.1255], ["C", 0.6667, 0.1667, 0.1255], ["C", 0.8333, 0.5, 0.1255], ["C", 0.0, 0.8333, 0.1255], ["C", 0.0, 0.3333, 0.1255], ["Si", 0.1667, 0.6667, 0.1673], ["Si", 0.3333, 0.0, 0.1673], ["Si", 0.1667, 0.1667, 0.1673], ["Si", 0.3333, 0.5, 0.1673], ["Si", 0.5, 0.8333, 0.1673], ["Si", 0.5, 0.3333, 0.1673], ["Si", 0.6667, 0.6667, 0.1673], ["Si", 0.8333, 0.0, 0.1673], ["Si", 0.6667, 0.1667, 0.1673], ["Si", 0.8333, 0.5, 0.1673], ["Si", 0.0, 0.8333, 0.1673], ["Si", 0.0, 0.3333, 0.1673], ["C", 1.0, 0.5, 0.1811], ["C", 0.1667, 0.8333, 0.1811], ["C", 0.0, 0.0, 0.1811], ["C", 0.1667, 0.3333, 0.1811], ["C", 0.3333, 0.6667, 0.1811], ["C", 0.3333, 0.1667, 0.1811], ["C", 0.5, 0.5, 0.1811], ["C", 0.6667, 0.8333, 0.1811], ["C", 0.5, 1.0, 0.1811], ["C", 0.6667, 0.3333, 0.1811], ["C", 0.8333, 0.6667, 0.1811], ["C", 0.8333, 0.1667, 0.1811], ["Si", 1.0, 0.5, 0.2231], ["Si", 0.1667, 0.8333, 0.2231], ["Si", 0.0, 0.0, 0.2231], ["Si", 0.1667, 0.3333, 0.2231], ["Si", 0.3333, 0.6667, 0.2231], ["Si", 0.3333, 0.1667, 0.2231], ["Si", 0.5, 0.5, 0.2231], ["Si", 0.6667, 0.8333, 0.2231], ["Si", 0.5, 1.0, 0.2231], ["Si", 0.6667, 0.3333, 0.2231], ["Si", 0.8333, 0.6667, 0.2231], ["Si", 0.8333, 0.1667, 0.2231], ["C", 0.1667, 0.6667, 0.237], ["C", 0.3333, 0.0, 0.237], ["C", 0.1667, 0.1667, 0.237], ["C", 0.3333, 0.5, 0.237], ["C", 0.5, 0.8333, 0.237], ["C", 0.5, 0.3333, 0.237], ["C", 0.6667, 0.6667, 0.237], ["C", 0.8333, 0.0, 0.237], ["C", 0.6667, 0.1667, 0.237], ["C", 0.8333, 0.5, 0.237], ["C", 0.0, 0.8333, 0.237], ["C", 0.0, 0.3333, 0.237], ["H", 0.1667, 0.6667, 0.2607], ["H", 0.3333, 0.0, 0.2607], ["H", 0.1667, 0.1667, 0.2607], ["H", 0.3333, 0.5, 0.2607], ["H", 0.5, 0.8333, 0.2607], ["H", 0.5, 0.3333, 0.2607], ["H", 0.6667, 0.6667, 0.2607], ["H", 0.8333, 0.0, 0.2607], ["H", 0.6667, 0.1667, 0.2607], ["H", 0.8333, 0.5, 0.2607], ["H", 0.0, 0.8333, 0.2607], ["H", 0.0, 0.3333, 0.2607], ["O", 0.4282, 0.5364, 0.7661], ["O", 0.8329, 0.7007, 0.9628], ["O", 0.3371, 0.6855, 0.6422], ["La", 0.4085, 0.081, 0.9256], ["Si", 0.8348, 0.3219, 0.9503], ["O", 0.506, 0.3075, 0.8331], ["O", 0.3296, 0.0371, 0.8264], ["O", 0.3258, 0.5192, 0.9156], ["O", 0.8218, 0.3488, 0.8569], ["O", 0.1081, 0.4277, 0.781], ["O", 0.5791, 0.1687, 0.8843], ["O", 0.6909, 0.3246, 0.9628], ["O", 0.1265, 0.5587, 0.839], ["La", 0.2101, 0.8182, 0.8527], ["O", 0.8102, 0.5246, 0.6914], ["O", 0.9774, 0.9896, 0.9645], ["O", 0.0159, 0.0661, 0.7511], ["O", 0.1956, 0.8279, 0.6432], ["Si", 0.8485, 0.0503, 0.8419], ["La", 0.9233, 0.8742, 0.7172], ["O", 0.1996, 0.2214, 0.6909], ["Si", 0.6617, 0.6758, 0.6566], ["Si", 0.8117, 0.4247, 0.6652], ["O", 0.8403, 0.1558, 0.6421], ["O", 0.1714, 0.9744, 0.6903], ["La", 0.0958, 0.0863, 0.8993], ["O", 0.6964, 0.4393, 0.8984], ["O", 0.7881, 0.282, 0.6836], ["La", 0.2181, 0.7145, 0.9321], ["O", 0.8347, 0.3046, 0.9149], ["O", 0.1265, 0.8631, 0.7476], ["La", 0.9169, 0.5041, 0.8114], ["La", 0.5258, 0.7761, 0.876], ["La", 0.3215, 0.6174, 0.8057], ["O", 0.9256, 0.3094, 0.7361], ["O", 0.1408, 0.9046, 0.8988], ["O", 0.98, 0.1634, 0.8627], ["O", 0.4578, 0.2592, 0.7402], ["O", 0.0373, 0.0253, 0.6454], ["O", 0.6094, 0.0812, 0.7275], ["O", 0.2997, 0.243, 0.7958], ["Si", 0.0706, 0.4511, 0.7476], ["O", 0.6848, 0.8389, 0.9647], ["O", 0.4805, 0.9758, 0.6416], ["La", 0.47, 0.6908, 0.7272], ["O", 0.8144, 0.1169, 0.8125], ["O", 0.6745, 0.3573, 0.6424], ["O", 0.9633, 0.4844, 0.6447], ["La", 0.6763, 0.0169, 0.68], ["O", 0.3184, 0.7755, 0.7555], ["La", 0.1052, 0.4191, 0.8744], ["Si", 0.3283, 0.1882, 0.827], ["O", 0.5218, 0.5317, 0.6428], ["O", 0.373, 0.8476, 0.8965], ["O", 0.8399, 0.1851, 0.9648], ["Si", 0.7332, 0.3163, 0.8877], ["O", 0.0556, 0.5909, 0.897], ["O", 0.8408, 0.8616, 0.9161], ["O", 0.6571, 0.7043, 0.691], ["O", 0.9779, 0.4735, 0.9627], ["Si", 0.8105, 0.7356, 0.8366], ["O", 0.4807, 0.4966, 0.9638], ["O", 0.4373, 0.84, 0.8338], ["O", 0.9466, 0.717, 0.8486], ["O", 0.694, 0.8385, 0.7448], ["O", 0.158, 0.8366, 0.9641], ["O", 0.3713, 0.5444, 0.8526], ["La", 0.7139, 0.3388, 0.7292], ["O", 0.3822, 0.8408, 0.6903], ["O", 0.3357, 0.1605, 0.9649], ["O", 0.2476, 0.2077, 0.8551], ["La", 0.0339, 0.3016, 0.6808], ["O", 0.0305, 0.5827, 0.7494], ["Si", 0.1846, 0.0981, 0.6676], ["La", 0.3572, 0.0058, 0.7252], ["O", 0.3274, 0.2397, 0.9107], ["O", 0.3404, 0.6362, 0.9659], ["La", 0.5535, 0.4282, 0.7864], ["La", 0.2334, 0.2673, 0.7463], ["Si", 0.3382, 0.8273, 0.6561], ["O", 0.1746, 0.352, 0.6413], ["O", 0.1888, 0.3534, 0.964], ["La", 0.8095, 0.0724, 0.7596], ["O", 0.7196, 0.342, 0.7834], ["O", 0.8667, 0.9095, 0.8327], ["O", 0.1952, 0.4729, 0.7238], ["O", 0.6933, 0.6735, 0.8639], ["La", 0.5899, 0.1083, 0.8323], ["Si", 0.1542, 0.7445, 0.7632], ["La", 0.4654, 0.4106, 0.8775], ["O", 0.808, 0.6805, 0.6428], ["La", 0.8888, 0.6744, 0.8998], ["O", 0.6629, 0.8202, 0.6413], ["Si", 0.3361, 0.4904, 0.95], ["Si", 0.831, 0.8495, 0.9511], ["O", 0.3206, 0.157, 0.644], ["O", 0.8789, 0.0518, 0.6997], ["O", 0.1346, 0.7275, 0.7984], ["O", 0.4847, 0.9824, 0.9634], ["O", 0.7581, 0.6356, 0.8073], ["O", 0.7032, 0.9973, 0.8616]]}, "definitions": "The barrier for holes is the channel's valence edge less the insulator's, and that for electrons is the insulator's conduction edge less the channel's. By our own rule, the glass's valence edge passes over one filled level for every 20 anions, which in oxides usually puts it 0.2 to 0.7 eV under the highest, and with nitrogen can put it further. Its conduction edge passes over up to as many empty levels that are spread over fewer than ten atoms.", "run_times": ["r²SCAN and HSE06 on the channel's crystal (8 atoms): 8 s on 16 vCPUs (Intel Xeon).", "melt, quench and vibrations of the glass with PET-MAD, 6 runs (100 atoms): 1,531 to 2,599 s each on 4 vCPUs (AMD EPYC).", "r²SCAN relaxation of the glass in the DFT code, 6 runs (100 atoms): 172 to 604 s each on 16 vCPUs (AMD EPYC, Intel Xeon).", "levels of the glass in the DFT code, once with HSE06 and twice with dielectric-dependent PBE0, 6 runs (100 atoms): 292 to 605 s each on 16 vCPUs (AMD EPYC, Intel Xeon).", "melt and quench of the insulator on the channel with PET-MAD, 10 runs (269 atoms): 635 to 2,319 s each on 16 vCPUs (AMD EPYC, Intel Xeon).", "r²SCAN relaxation of the stack in the DFT code, 10 runs (365 atoms): 213 to 415 s each on 16 vCPUs (AMD EPYC, Intel Xeon)."]}